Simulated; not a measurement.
{"series": "Ions by the loss of SiMe3 from MH3(SiMe3), in the gas", "what_changes": "the central atom, M", "about": "These values are gathered from the members' own records, and the series may have further members that aren't given here. A pair of members is compared in the methods that have both. The methods disagree on it if two put it in opposite orders, each by more than any stated margin, and it's otherwise too close to tell if one is within that margin. Signs are counted likewise. A percentage is null where the mean size is within the margin. Agreement between methods doesn't show that they're right.", "quantities": [{"quantity": "the threshold at 0 K of dissociative attachment, with the electron on what is lost, in eV", "methods_and_checks": ["A threshold is the least energy that an electron has to bring for the parts at rest, with no barrier or resonance calculated, and a negative one means that the step gives out energy. Single points in PySCF, in a triple-zeta basis with diffuse functions (quadruple zeta for CCSD(T)), on ωB97X-D3(BJ) structures, with a shared spin–orbit shift and, unless the value is vertical, zero-point energy. A member may never have been made. Each ion has the lowest form that any start reached. Other isomers weren't searched for, and may lie lower. Thresholds of attachment aren't checked against measurements."], "members": [{"member": "e⁻ + SiH3(SiMe3) → SiH3 + SiMe3⁻", "ωB97M-V": 2.49, "PBE0-D3(BJ)": 2.53, "r²SCAN-D4": 2.42, "B2GP-PLYP-D3(BJ)": 2.53, "CCSD(T)": 2.43}, {"member": "e⁻ + GeH3(SiMe3) → GeH3 + SiMe3⁻", "ωB97M-V": 2.35, "PBE0-D3(BJ)": 2.45, "r²SCAN-D4": 2.37, "B2GP-PLYP-D3(BJ)": 2.49, "CCSD(T)": 2.35}, {"member": "e⁻ + SnH3(SiMe3) → SnH3 + SiMe3⁻", "ωB97M-V": 2.06, "PBE0-D3(BJ)": 2.16, "r²SCAN-D4": 2.06, "B2GP-PLYP-D3(BJ)": 2.22, "CCSD(T)": 2.06}], "agreement": {"margin": 0.05, "all methods": {"on_each_member's_sign": {"agree": 3, "disagree": 0}, "on_each_pair's_order": {"agree": 2, "disagree": 0, "too_close_to_tell": 1}}, "PBE0-D3(BJ) against ωB97M-V": {"on_each_member's_sign": {"agree": 3, "disagree": 0}, "on_each_pair's_order": {"agree": 3, "disagree": 0}, "mean_difference": 0.08, "mean_absolute_difference_as_percent_of_the_mean_size": 3.5, "mean_absolute_difference_in_changes_between_members_as_percent_of_their_mean_size": 14.0}, "r²SCAN-D4 against ωB97M-V": {"on_each_member's_sign": {"agree": 3, "disagree": 0}, "on_each_pair's_order": {"agree": 2, "disagree": 0, "too_close_to_tell": 1}, "mean_difference": -0.0167, "mean_absolute_difference_as_percent_of_the_mean_size": 1.3, "mean_absolute_difference_in_changes_between_members_as_percent_of_their_mean_size": 20.9}, "B2GP-PLYP-D3(BJ) against ωB97M-V": {"on_each_member's_sign": {"agree": 3, "disagree": 0}, "on_each_pair's_order": {"agree": 2, "disagree": 0, "too_close_to_tell": 1}, "mean_difference": 0.113, "mean_absolute_difference_as_percent_of_the_mean_size": 4.9, "mean_absolute_difference_in_changes_between_members_as_percent_of_their_mean_size": 27.9}, "CCSD(T) against ωB97M-V": {"on_each_member's_sign": {"agree": 3, "disagree": 0}, "on_each_pair's_order": {"agree": 3, "disagree": 0}, "mean_difference": -0.02, "mean_absolute_difference_as_percent_of_the_mean_size": 0.9, "mean_absolute_difference_in_changes_between_members_as_percent_of_their_mean_size": 14.0}}}, {"quantity": "the threshold at 0 K of dissociative ionisation, in eV", "methods_and_checks": ["A threshold is the least energy that an electron has to bring for the parts at rest, with no barrier or resonance calculated, and a negative one means that the step gives out energy. Single points in PySCF, in a triple-zeta basis with diffuse functions (quadruple zeta for CCSD(T)), on ωB97X-D3(BJ) structures, with a shared spin–orbit shift and, unless the value is vertical, zero-point energy. A member may never have been made. Each ion has the lowest form that any start reached. Other isomers weren't searched for, and may lie lower. The check that follows covers only the members that are marked as within it. On 16 measured thresholds of dissociative ionisation (of halomethanes, three hydrides and three carbonyls), ωB97M-V is off by a mean of 0.25 eV (2.1%), which passes the limit of 3% that was set beforehand, as do its trends."], "members": [{"member": "e⁻ + SiH3(SiMe3) → SiH3⁺ + SiMe3 + 2 e⁻", "ωB97M-V": 11.38, "PBE0-D3(BJ)": 11.47, "r²SCAN-D4": 11.44, "B2GP-PLYP-D3(BJ)": 11.32, "CCSD(T)": 11.44}, {"member": "e⁻ + GeH3(SiMe3) → GeH3⁺ + SiMe3 + 2 e⁻", "ωB97M-V": 11.17, "PBE0-D3(BJ)": 11.18, "r²SCAN-D4": 11.21, "B2GP-PLYP-D3(BJ)": 11.16, "CCSD(T)": 11.24}, {"member": "e⁻ + SnH3(SiMe3) → SnH3⁺ + SiMe3 + 2 e⁻", "ωB97M-V": 10.55, "PBE0-D3(BJ)": 10.51, "r²SCAN-D4": 10.49, "B2GP-PLYP-D3(BJ)": 10.56, "CCSD(T)": 10.59}], "agreement": {"margin": 0.05, "all methods": {"on_each_member's_sign": {"agree": 3, "disagree": 0}, "on_each_pair's_order": {"agree": 3, "disagree": 0}}, "PBE0-D3(BJ) against ωB97M-V": {"on_each_member's_sign": {"agree": 3, "disagree": 0}, "on_each_pair's_order": {"agree": 3, "disagree": 0}, "mean_difference": 0.02, "mean_absolute_difference_as_percent_of_the_mean_size": 0.4, "mean_absolute_difference_in_changes_between_members_as_percent_of_their_mean_size": 15.7}, "r²SCAN-D4 against ωB97M-V": {"on_each_member's_sign": {"agree": 3, "disagree": 0}, "on_each_pair's_order": {"agree": 3, "disagree": 0}, "mean_difference": 0.0133, "mean_absolute_difference_as_percent_of_the_mean_size": 0.5, "mean_absolute_difference_in_changes_between_members_as_percent_of_their_mean_size": 14.5}, "B2GP-PLYP-D3(BJ) against ωB97M-V": {"on_each_member's_sign": {"agree": 3, "disagree": 0}, "on_each_pair's_order": {"agree": 3, "disagree": 0}, "mean_difference": -0.02, "mean_absolute_difference_as_percent_of_the_mean_size": 0.2, "mean_absolute_difference_in_changes_between_members_as_percent_of_their_mean_size": 8.4}, "CCSD(T) against ωB97M-V": {"on_each_member's_sign": {"agree": 3, "disagree": 0}, "on_each_pair's_order": {"agree": 3, "disagree": 0}, "mean_difference": 0.0567, "mean_absolute_difference_as_percent_of_the_mean_size": 0.5, "mean_absolute_difference_in_changes_between_members_as_percent_of_their_mean_size": 3.6}}}, {"quantity": "the threshold at 0 K of dissociative attachment, with the electron on what remains, in eV", "methods_and_checks": ["A threshold is the least energy that an electron has to bring for the parts at rest, with no barrier or resonance calculated, and a negative one means that the step gives out energy. Single points in PySCF, in a triple-zeta basis with diffuse functions (quadruple zeta for CCSD(T)), on ωB97X-D3(BJ) structures, with a shared spin–orbit shift and, unless the value is vertical, zero-point energy. A member may never have been made. Each ion has the lowest form that any start reached. Other isomers weren't searched for, and may lie lower. Thresholds of attachment aren't checked against measurements."], "members": [{"member": "e⁻ + SiH3(SiMe3) → SiH3⁻ + SiMe3", "ωB97M-V": 1.96, "PBE0-D3(BJ)": 1.93, "r²SCAN-D4": 1.83, "B2GP-PLYP-D3(BJ)": 2.06, "CCSD(T)": 1.97}, {"member": "e⁻ + GeH3(SiMe3) → GeH3⁻ + SiMe3", "ωB97M-V": 1.64, "PBE0-D3(BJ)": 1.59, "r²SCAN-D4": 1.48, "B2GP-PLYP-D3(BJ)": 1.74, "CCSD(T)": 1.65}, {"member": "e⁻ + SnH3(SiMe3) → SnH3⁻ + SiMe3", "ωB97M-V": 1.13, "PBE0-D3(BJ)": 1.05, "r²SCAN-D4": 0.9, "B2GP-PLYP-D3(BJ)": 1.17, "CCSD(T)": 1.09}], "agreement": {"margin": 0.05, "all methods": {"on_each_member's_sign": {"agree": 3, "disagree": 0}, "on_each_pair's_order": {"agree": 3, "disagree": 0}}, "PBE0-D3(BJ) against ωB97M-V": {"on_each_member's_sign": {"agree": 3, "disagree": 0}, "on_each_pair's_order": {"agree": 3, "disagree": 0}, "mean_difference": -0.0533, "mean_absolute_difference_as_percent_of_the_mean_size": 3.4, "mean_absolute_difference_in_changes_between_members_as_percent_of_their_mean_size": 6.0}, "r²SCAN-D4 against ωB97M-V": {"on_each_member's_sign": {"agree": 3, "disagree": 0}, "on_each_pair's_order": {"agree": 3, "disagree": 0}, "mean_difference": -0.173, "mean_absolute_difference_as_percent_of_the_mean_size": 11.0, "mean_absolute_difference_in_changes_between_members_as_percent_of_their_mean_size": 12.0}, "B2GP-PLYP-D3(BJ) against ωB97M-V": {"on_each_member's_sign": {"agree": 3, "disagree": 0}, "on_each_pair's_order": {"agree": 3, "disagree": 0}, "mean_difference": 0.08, "mean_absolute_difference_as_percent_of_the_mean_size": 5.1, "mean_absolute_difference_in_changes_between_members_as_percent_of_their_mean_size": 7.2}, "CCSD(T) against ωB97M-V": {"on_each_member's_sign": {"agree": 3, "disagree": 0}, "on_each_pair's_order": {"agree": 3, "disagree": 0}, "mean_difference": -0.00667, "mean_absolute_difference_as_percent_of_the_mean_size": 1.3, "mean_absolute_difference_in_changes_between_members_as_percent_of_their_mean_size": 6.0}}}]}